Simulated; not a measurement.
{"formula": "BaAcSbTe", "space_group": "R3m", "property": "spin–orbit splittings at the band edges", "method": {"name": "r²SCAN with spin–orbit coupling", "program": "dft", "known_error": "In our tests on 11 semiconductors with no atom heavier than tellurium, r²SCAN's split-off energies were typically 5% under the measured ones (in Carrier and Wei, arXiv:cond-mat/0403409), while its gaps are usually too narrow, and its spin splittings have had only one test against measurement (Sakano et al., arXiv:1205.3005)."}, "notes": ["The bands, and so the gap, were made self-consistent with spin–orbit coupling, with no atom moved.", "Coordinates of k are in the reciprocal axes of the conventional cell.", "The remaining notes are on the crystal's structure and ground state.", "Without spin–orbit coupling, a narrow gap in r²SCAN+rVV10 of a compound of Sb, Te, Hg or Tl can be too wide as well as too narrow.", "With spin–orbit coupling a gap in r²SCAN+rVV10 is usually too narrow, so it needn't be nearer the real one than the gap without."], "structure": {"cell": {"a": 4.861, "c": 24.104}, "sites": [["Ba", "3a", 0, 0, 0], ["Ac", "3a", 0, 0, 0.4931], ["Sb", "3a", 0, 0, 0.7527], ["Te", "3a", 0, 0, 0.2429]], "relaxed_in": "r²SCAN+rVV10", "starting_structure": "a calculated one from the Alexandria database"}, "values": {"r²SCAN_gap_without_the_coupling_eV": 0.85, "r²SCAN_gap_with_the_coupling_eV": 0.64, "valence_top_at": "Γ", "conduction_bottom_at": "near k = (0.01, 0.49, 1.01)", "valence_split_off_energy_eV": 0.66, "valence_spin_splitting_meV": 0, "valence_spin_splitting_coefficient_α_eV_Å": "under 0.05", "conduction_spin_splitting_meV": 7, "conduction_spin_splitting_coefficient_α_eV_Å": 0.35}, "ground_state": {"method": "r²SCAN+rVV10", "program": "dft", "energy_above_hull_meV_per_atom": 59, "magnetic_order": "none"}, "notes_on_the_results": {"notes": ["Without the coupling, the valence edge at Γ has three levels within 217 meV. With it, the second pair of levels there lies 129 meV lower than the first, and the third 750 meV lower. That fits one threefold level which the crystal field has split, with a split-off energy of 660 meV, though the levels' orbitals weren't examined.", "Without the coupling, the conduction edge isn't a threefold level that lies clear of the other bands, so it gets no split-off energy.", "Spins at the valence edge: the band's two branches lie within 1 meV of each other. Near Γ they have no splitting that is linear in k, or one with a coefficient under 0.05 eV Å. The fit gives about 0.007, which is too small to be resolved here.", "Spins at the conduction edge: the band's two branches lie 7.1 meV apart. The edge lies 0.010 Å⁻¹ from the zone-boundary point k = (0, 0.5, 1), where time reversal makes them meet, and 1.7 meV lower than the band there. Near that point they part by 2αk, with a linear coefficient α of 0.35 eV Å along [1 0 0] and next to nothing across it. The spins keep mostly to one axis, roughly along [1 3 −1]. Their component along it makes up 99% of their squared length, with each direction of k weighted by its splitting squared. The points that are equivalent to it, or nearly, have other axes, and over them all the share is 35%. Rashba's pattern makes up 56% of the spins' squared length, with the same weights."]}, "run_times": {"this_property": ["r²SCAN single point, 2 runs (4 atoms): 7 s (64 k-points) and 13 s (256 k-points) on 4 vCPUs (Intel Xeon).", "r²SCAN single point with band energies, 2 runs (4 atoms, 196 k-points): 11 s (bands at 8 k-points) and 25 s (bands at 98 k-points) on 4 vCPUs (Intel Xeon).", "r²SCAN+SOC single point with band energies (4 atoms, 108 k-points, with a search for the band edges over many further k-points): 84 s on 16 vCPUs (Intel Xeon).", "Together these used 26 vCPU-minutes."]}}